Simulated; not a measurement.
{"series": "Knocking atoms off a rearranged form of bare monoclinic HfO₂(001), then modified (O replaced by 2 F: 3 in the cell, or 2.8 per nm²), along the normal", "what_changes": "the kicked atoms", "about": "These values are gathered from the members' own records, and the series may have further members that aren't given here. A pair of members is compared in the methods that have both. The methods disagree on it if two put it in opposite orders, each by more than any stated margin, and it's otherwise too close to tell if one is within that margin. Signs are counted likewise. A percentage is null where the mean size is within the margin. Agreement between methods doesn't show that they're right.", "quantities": [{"quantity": "the least kick that takes it off, in eV", "methods_and_checks": ["Molecular dynamics in r²SCAN in VASP, on few k-points, with each threshold found to within 3%. Where surfaces are compared, each has one site, chosen for its few bonds to the host, and beside a foreign atom if any is. It needn't be the easiest site. A group's atoms all get the same velocity, and the threshold for a recoil of just one of them could be quite different. A sample was searched again in other functionals. Three thresholds in r²SCAN were checked against electron-beam damage. A threshold's largest part is the energy to free an atom, which was checked by 24 elements' cohesive energies, without zero-point or spin–orbit terms. In r²SCAN those are a mean of 0.36 eV (6%) off, and the differences between elements 0.51 eV (25%), of which 94% have the right sign. The three thresholds meet the marks that were set beforehand, and those differences miss theirs, of 20%. Neither check has a surface of this sort, so it's unchecked."], "members": [{"member": "Hf from atom 86, with 6 bonds to F and O", "note": "HfF₂O leaves. Its own record lists doubts.", "r²SCAN": 16.9}, {"member": "HfF from atom 82, with 7 bonds to F, Hf and O", "note": "HfF₃ leaves. Its own record lists doubts.", "r²SCAN": 35.0}, {"member": "HfF from atom 86, with 6 bonds to F, Hf and O", "note": "HfF₂O leaves. Its own record lists doubts.", "r²SCAN": 20.7}, {"member": "HfF₂ from atom 86, with 6 bonds to Hf and O", "note": "HfF₂O leaves. Its own record lists doubts.", "r²SCAN": 21.1}, {"member": "HfF₃ from atom 82, with 7 bonds to Hf and O", "note": "Its own record lists doubts.", "r²SCAN": 29.4}]}, {"quantity": "the frozen removal energy, in eV", "methods_and_checks": ["In VASP, on few k-points. The energy to take the kicked atoms far away with every atom frozen, theirs and the slab's, as single points on the r²SCAN structure. The slab and the free atoms are each neutral, and each the lowest that a few starting spins led to. The other methods start from r²SCAN's electronic states, and only rVV10 has long-range dispersion. Nothing relaxes, so it's more than a desorption energy. It can't be measured."], "members": [{"member": "Hf from atom 86, with 6 bonds to F and O", "note": "Its own record lists doubts.", "r²SCAN": 25.53, "r²SCAN+rVV10": 25.86, "PBEsol": 25.52, "RPBE": 23.1, "HSE06": 25.61}, {"member": "HfF from atom 82, with 7 bonds to F, Hf and O", "note": "Its own record lists doubts.", "r²SCAN": 21.83, "r²SCAN+rVV10": 22.24, "PBEsol": 21.39, "RPBE": 18.77, "HSE06": 21.87}, {"member": "HfF from atom 86, with 6 bonds to F, Hf and O", "note": "Its own record lists doubts.", "r²SCAN": 20.22, "r²SCAN+rVV10": 20.62, "PBEsol": 20.16, "RPBE": 17.74, "HSE06": 19.91}, {"member": "HfF₂ from atom 86, with 6 bonds to Hf and O", "note": "Its own record lists doubts.", "r²SCAN": 17.69, "r²SCAN+rVV10": 18.21, "PBEsol": 17.28, "RPBE": 14.9, "HSE06": 17.47}, {"member": "HfF₃ from atom 82, with 7 bonds to Hf and O", "note": "Its own record lists doubts.", "r²SCAN": 16.31, "r²SCAN+rVV10": 16.86, "PBEsol": 15.55, "RPBE": 13.06, "HSE06": 16.13}], "agreement": {"margin": 0.1, "all methods": {"on_each_member's_sign": {"agree": 5, "disagree": 0}, "on_each_pair's_order": {"agree": 10, "disagree": 0}}, "r²SCAN+rVV10 against r²SCAN": {"on_each_member's_sign": {"agree": 5, "disagree": 0}, "on_each_pair's_order": {"agree": 10, "disagree": 0}, "mean_difference": 0.442, "mean_absolute_difference_as_percent_of_the_mean_size": 2.2, "mean_absolute_difference_in_changes_between_members_as_percent_of_their_mean_size": 2.5}, "PBEsol against r²SCAN": {"on_each_member's_sign": {"agree": 5, "disagree": 0}, "on_each_pair's_order": {"agree": 10, "disagree": 0}, "mean_difference": -0.336, "mean_absolute_difference_as_percent_of_the_mean_size": 1.7, "mean_absolute_difference_in_changes_between_members_as_percent_of_their_mean_size": 8.3}, "RPBE against r²SCAN": {"on_each_member's_sign": {"agree": 5, "disagree": 0}, "on_each_pair's_order": {"agree": 10, "disagree": 0}, "mean_difference": -2.8, "mean_absolute_difference_as_percent_of_the_mean_size": 13.8, "mean_absolute_difference_in_changes_between_members_as_percent_of_their_mean_size": 9.8}, "HSE06 against r²SCAN": {"on_each_member's_sign": {"agree": 5, "disagree": 0}, "on_each_pair's_order": {"agree": 10, "disagree": 0}, "mean_difference": -0.118, "mean_absolute_difference_as_percent_of_the_mean_size": 0.8, "mean_absolute_difference_in_changes_between_members_as_percent_of_their_mean_size": 4.6}}}]}